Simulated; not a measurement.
{"formula": "Tl3NpF7", "space_group": "Cm", "property": "effective masses", "method": {"name": "r²SCAN without spin–orbit coupling or phonons, as the bare bands' conductivity masses, averaged over each edge's carriers at 300 K", "program": "The DFT code and BoltzTraP2 26.3.1"}, "notes": ["A carrier's mass is the harmonic mean over directions.", "The distance to the next band is the least at one k-point, among the states within 0.1 eV of the edge.", "The masses are averaged over magnetic domains.", "The moments are held in their order, which a real crystal may have lost at 300 K. Another order, even of nearly the same energy, can halve or double a heavy mass.", "Values are capped at 50 mₑ. A heavier mass is only rough, and the interpolation's noise can make it far too light.", "In reality an actinide's 5f bands are much changed by spin–orbit coupling and by correlation, which are left out, so the figures for any edge that is made of them are only a rough guide.", "The remaining notes are on the crystal's structure and ground state.", "A partly filled 5f shell has several states in r²SCAN, and a calculation can end in one that is up to 0.1 eV per atom above the lowest, with another gap and another ranking of the magnetic orders.", "The ground state's moments on neptunium are the spins alone, without the orbital moments that spin–orbit coupling brings. The real moments on neptunium, and their order, may be quite different, or they may vanish.", "r²SCAN puts the filled 5f levels of neptunium too high and the empty ones too low, so the real gap may be much wider than r²SCAN's, as it was by 1.5 to 2 eV in our tests of three dioxides.", "With spin–orbit coupling a gap in r²SCAN is usually too narrow, so it needn't be nearer the real one than the gap without.", "r²SCAN can choose the wrong magnetic order, or give one to a crystal that really has none."], "caution": "Some of these results are doubtful; see the notes after them.", "structure": {"cell": {"a": 8.567, "b": 8.421, "c": 7.054, "beta": 118.47}, "sites": [["Tl", "2a", 0, 0, 0], ["Tl", "4b", -0.0047, 0.2455, 0.5238], ["Np", "2a", 0.5435, 0, 0.0602], ["F", "2a", 0.398, 0, 0.2494], ["F", "2a", 0.635, 0, 0.8135], ["F", "2a", 0.8552, 0, 0.2358], ["F", "4b", 0.1388, 0.2759, 0.2573], ["F", "4b", 0.359, 0.1754, 0.841]], "relaxed_in": "r²SCAN", "starting_structure": "a calculated one from the Alexandria database"}, "values": {"electron_mass_mₑ": "over 50", "electron_masses_by_direction_mₑ": {"at 20° from the normal to the ab plane": "over 50", "along b": "over 50", "at 20° from a": "over 50"}, "electron_density_of_states_mass_mₑ": 36, "effective_density_of_conduction_states_at_300_K_per_cm3": 5.4e+21, "distance_to_the_next_conduction_band_of_its_spin_eV": 0.0, "hole_mass_mₑ": "over 50", "hole_masses_by_direction_mₑ": {"at 2° from c": "over 50", "across that direction": "over 50"}, "hole_density_of_states_mass_mₑ": 28, "effective_density_of_valence_states_at_300_K_per_cm3": 3.6e+21, "distance_to_the_next_valence_band_of_its_spin_eV": 0.0}, "ground_state": {"method": "r²SCAN", "program": "dft", "energy_above_hull_meV_per_atom": 2, "magnetic_order": "antiferromagnetic"}, "notes_on_the_results": {"notes": ["Electrons: 480 mₑ at 20° from the normal to the ab plane, 590 along b and 1100 at 20° from a, with a harmonic mean of 640. Their density-of-states mass, with all bands and valleys, is 35.9 mₑ. At the edge's own wavevector, the next band of its spin lies 0.02 eV higher. Among the states within 0.1 eV of the edge, that vertical distance falls to zero.", "Holes: 170 mₑ at 2° from c and 110 across that direction, with a harmonic mean of 120. Their density-of-states mass, with all bands and valleys, is 27.5 mₑ. At the edge's own wavevector, the next band of its spin lies 0.04 eV lower. Among the states within 0.1 eV of the edge, that vertical distance falls to zero.", "The gap of these bands, 1.93 eV, is well under HSE06's, 4.08, so their edges may be other states than the real ones, or have other shapes.", "The magnetic cell is twice as large as the crystal's primitive cell. That folds the bands, so the next band can be the same one, brought from another wavevector."], "on_the_method": {"known_error": "We have no test on magnets or on bands as narrow as its electrons' and holes', whose masses depend strongly on the functional, and whose real carriers often hop as small polarons."}}, "run_times": {"this_property": ["r²SCAN single point with band energies, 5 runs (22 atoms, 128 k-points, spin-polarised): from 5.0 min (bands at 1 k-point) to 16 min (bands at 320 k-points) on 16 vCPUs, summing to 41 min.", "BoltzTraP2, band interpolation and Boltzmann transport (22 atoms, 16 bands, 71 irreducible k-points): 7 s on 4 vCPUs (Intel Xeon).", "Together these used 11 vCPU-hours."]}}